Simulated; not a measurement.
{"formula": "PrFe4P12", "space_group": "Im-3", "property": "the elastic constants, and the bulk, shear and Young's moduli, in HSE06+D3", "method": {"name": "small strains in HSE06, starting from the crystal as relaxed in HSE06+D3", "program": "dft", "run_in": "HSE06+D3", "in_general": "The crystal is relaxed in HSE06, with D3 dispersion if its ground state is in HSE06+D3 or has layers, chains or molecules, and strained slightly along each independent direction, in its magnetic order. Each cell's atoms are relaxed on a coarse k-mesh, and r²SCAN's change of stress on a fine one corrects for that, except in magnetic, correlated or nearly gapless insulators. The moduli are Hill's means at 0 K. The DFT code relaxes the crystal and each strained cell's atoms, and gives the stresses. Our own scripts combine them and fit the constants.", "caveats": ["Those differ slightly, which adds to the error of any difference between the runs, and can by itself fail a check.", "Our PAW files hold the 4f electrons of Pr in the core, as those of a trivalent ion, so its 4f moments and levels are left out unless a method treats that shell by name."]}, "caution": "Some of these results are doubtful; see the notes after them.", "structure": {"cell": {"a": 7.65}, "sites": [["Pr", "2a", 0, 0, 0], ["Fe", "8c", 0.25, 0.25, 0.25], ["P", "24g", 0, 0.1505, 0.3547]], "relaxed_in": "HSE06+D3", "starting_structure": "a measured one from the Crystallography Open Database"}, "values": {"bulk_modulus_in_HSE06+D3_in_GPa": 187, "shear_modulus_in_HSE06+D3_in_GPa": 144, "Young's_modulus_in_HSE06+D3_in_GPa": 343}, "notes_on_the_results": {"notes": ["The DFT code strained the relaxed crystal in HSE06+D3. Its largest moment is 0.09 μB. Its stresses are corrected for a coarse k-mesh by runs of r²SCAN+rVV10. r²SCAN has next to no gap there, so that correction is rough.", "Elastic constants in GPa (atoms relaxed under strains of about 2%): C₁₁ = 393, C₁₂ = 84.4, C₄₄ = 137.", "A polycrystal, by Hill's mean: bulk modulus 187 GPa, shear modulus 144 GPa, Young's modulus 343 GPa, Poisson's ratio 0.19.", "With 64 k-points on the coarse mesh in place of 32, the bulk and shear moduli are 187 and 143 GPa, and single strains' stiffnesses move by up to 2%.", "Held at the hybrid's lattice and not its own, and with its atoms relaxed, r²SCAN+rVV10 gives a bulk modulus of 210 GPa and a shear modulus of 145 GPa."], "on_the_method": {"caveats": ["The DFT code strained the relaxed crystal in HSE06+D3. Its largest moment is 0.09 μB. Its stresses are corrected for a coarse k-mesh by runs of r²SCAN+rVV10.", "r²SCAN has next to no gap there, so that correction is rough.", "With 64 k-points on the coarse mesh in place of 32, the bulk and shear moduli are 187 and 143 GPa, and single strains' stiffnesses move by up to 2%."]}}, "run_times": {"this_calculation": ["r²SCAN+rVV10 relaxation in a fixed cell for the elastic constants, 6 runs (17 atoms, 9×9×9 k-mesh, spin-polarised): from 2.1 min (4 steps) to 6.0 min (5 steps) on 16 vCPUs, summing to 25 min.", "HSE06+D3 relaxation in a fixed cell for the elastic constants, 6 runs (17 atoms, 32 k-points, spin-polarised): from 2.5 min (3 steps) to 6.8 min (5 steps) on 16 vCPUs, summing to 29 min.", "r²SCAN+rVV10 single point for the elastic constants, 5 runs (17 atoms): from 12 s (32 k-points) to 20 s (4×4×4 k-mesh) on 4 vCPUs (Intel Xeon), summing to 83 s.", "r²SCAN+rVV10 single point for the elastic constants, 3 runs (17 atoms, 9×9×9 k-mesh): 19 to 61 s each on 16 vCPUs, summing to 2.1 min.", "HSE06+D3 single point for the elastic constants, 2 runs (17 atoms, 4×4×4 k-mesh): 80 s to 3.5 min each on 16 vCPUs (AMD EPYC).", "Together these used 16 vCPU-hours."]}}